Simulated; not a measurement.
{"formula": "RbY(TeO3)2", "space_group": "Pnma", "property": "relaxed structure and ground state", "method": {"name": "PBE", "program": "VASP 6.6.1", "in_general": "The crystal is relaxed with density functional theory in VASP, a plane-wave PAW code, using PBE, a GGA functional, with spin. DFT starts from a learned potential's guess (PET-MAD or PET-OMat) where that lies near the starting structure, and from the starting structure too where the guess goes far. A few collinear magnetic orders are tried wherever a moment survives, and the relaxation keeps the starting symmetry unless such an order lowers it. All this is at 0 K, for perfectly ordered crystals, without zero-point energy, spin–orbit coupling, a Hubbard U or long-range dispersion forces. VASP gives the energies, forces and stresses, and our own optimiser moves the atoms and the cell, with the stress corrected for the finite cutoff."}, "values": {"volume_Å3_per_atom": 19.46, "density_g_per_cm3": 4.48, "formation_energy_eV_per_atom": -1.884, "band_gap_eV": 3.21, "least_direct_gap_eV": 3.21, "magnetic_order": "none"}, "structure": {"cell": {"a": 13.94, "b": 6.083, "c": 9.179}, "sites": [["Rb", "4c", 0.1231, 0.25, -0.0042], ["Y", "4c", 0.3996, 0.25, 0.7992], ["Te", "4c", 0.1964, 0.25, 0.5114], ["Te", "4c", 0.4282, 0.25, 0.2091], ["O", "4c", 0.3252, 0.25, 0.5776], ["O", "4c", 0.4753, 0.25, 0.0174], ["O", "8d", 0.0013, 0.513, 0.7875], ["O", "8d", 0.2053, 0.0102, 0.3817]], "relaxed_in": "PBE", "starting_structure": "a measured one from the Crystallography Open Database", "before_relaxation": {"space_group": "Pnma", "cell": {"a": 13.728, "b": 6.041, "c": 8.632}, "sites": [["Rb", "4c", 0.1349, 0.25, 0.0065], ["Y", "4c", 0.4079, 0.25, 0.7876], ["Te", "4c", 0.1952, 0.25, 0.5048], ["Te", "4c", 0.4224, 0.25, 0.2177], ["O", "4c", 0.3275, 0.25, 0.5574], ["O", "4c", 0.4779, 0.25, 0.0215], ["O", "8d", 0.0092, 0.5141, 0.8013], ["O", "8d", 0.1981, 0.0138, 0.3682]]}}, "measured": ["Measured at 298 K: a = 13.728 Å, b = 6.041 Å and c = 8.632 Å (Kim et al., Inorganic Chemistry, 2014; COD 4341955). The relaxed volume is 8.7% larger. In the measured cell, the relaxed fractional coordinates put every atom within 0.19 Å of its measured place."], "notes_on_the_results": {"notes": ["Relaxed RbY(TeO₃)₂: space group Pnma, 40 atoms in the primitive cell, 19.46 Å³ per atom, 4.48 g/cm³", "Neighbours: Rb has 8 O at 3.01 to 3.21 Å. Y has 6 O (1 at 2.26 and 5 at 2.28 Å) [YO₆ octahedron]. Te1 and Te2 have 3 O at 1.88 to 1.90 Å [TeO₃ trigonal pyramid]. O1 and O3 have 1 Te at 1.89 to 1.90 Å, 1 Y at 2.28 Å and 2 Rb at 3.01 to 3.21 Å. O2 has 1 Te at 1.88 Å and 1 Y at 2.26 Å. O4 has 1 Te at 1.89 Å, 1 Y at 2.28 Å and 1 Rb at 3.05 Å.", "Formation energy: −1.884 eV per atom, from bcc Rb (space group Im-3m), hcp Y (space group P6_3/mmc), trigonal Te (space group P3_121) and O₂ molecules.", "Magnetism: no moments survive from a start with parallel spins.", "Band gap (PBE): 3.21 eV, direct, at Γ."]}, "run_times": {"this_calculation": ["The learned potential PET-MAD, first guess at the structure, which DFT may not use (40 atoms): 11 s on 4 vCPUs (Intel Xeon).", "VASP, PBE single point, 2 runs (40 atoms): 2.9 min (8 k-points, spin-polarised, light settings) and 5.4 min (36 k-points) on 32 vCPUs (Intel Xeon).", "The learned potential PET-OMat, finite-difference Hessian to precondition DFT's relaxation (40 atoms): 17 s on 4 vCPUs (AMD EPYC).", "VASP, PBE relaxation (40 atoms, 8 k-points, 9 steps): 26 min on 32 vCPUs (Intel Xeon).", "VASP, PBE single point with band energies (40 atoms, 12 k-points, bands at 87 k-points): 48 min on 32 vCPUs (AMD EPYC).", "Together these used 44 vCPU-hours."]}}